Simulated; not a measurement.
{"formula": "Y2Al3", "space_group": "Cmce", "property": "optical response and colour of a metal", "method": {"name": "r²SCAN", "program": "dft", "known_error": "In our tests on 21 metals, its reflectance near 633 nm missed the measured one by 4 percentage points in the median, but by 19 to 28 in copper, TiN and AuAl₂, and in an earlier test by 38 in VN."}, "notes": ["The spectrum is that of independent particles, without local fields or spin–orbit coupling. The free electrons' damping isn't calculated, but taken as 0.1 eV. The transitions between bands are smeared by 0.1 eV, and their lifetimes, which would smooth peaks and dips, are left out.", "A reflectance is a flat surface's at normal incidence, and the colour is that of its mirror reflection in daylight. They and ε are means over polarisations. The film is free-standing and has that mean ε, and the sunlight is AM1.5G. The sphere is far smaller than the wavelength, and a value for a range is a mean over photon energy.", "The lowest plasmon is taken as the first energy at which ε₁ rises through zero with an ε₂ under 2, or under 5 if that zero is sharp. The strongest peak of energy loss can lie far higher. Over 8 eV ε₁ often grazes zero, so the plasmon can be many eV wide, and another zero could have counted. Its energy hasn't been tested against measurement."], "caution": "The crystal's structure or ground state is in some doubt; see the notes after the results.", "structure": {"cell": {"a": 5.61, "b": 10.265, "c": 7.901}, "sites": [["Y", "8f", 0, 0.1564, 0.402], ["Al", "4a", 0, 0, 0], ["Al", "8e", 0.25, 0.3992, 0.25]], "relaxed_in": "r²SCAN", "starting_structure": "a calculated one from the Alexandria database"}, "values": {"unscreened_plasma_energy_of_free_electrons_eV": 3.7, "least_unscreened_plasma_energy_over_polarisations_eV": 2.37, "polarisation_of_plasmon_and_onset": "along a", "lowest_plasmon_eV": 13.57, "interband_onset_eV": null, "reflectance_percent": {"450 nm": 50, "550 nm": 50, "633 nm": 55, "650 nm": 56}, "permittivity_at_633_nm": {"ε1": -2.3, "ε2": 18}, "interband_ε2": {"0.5 eV": 59, "0.75 eV": 37, "1 eV": 27, "1.25 eV": 22, "1.5 eV": 21, "2 eV": 17, "3 eV": 14, "5 eV": 7.7}, "plasmonic_quality_−ε1/ε2_at_633_nm": 0.13, "colour_CIELAB": {"L*": 77, "a*": 3, "b*": 1, "C*": 3}, "sunlight_absorbed_by_an_opaque_piece_percent": 43, "daylight_through_a_10_nm_film_percent": 28, "width_of_hyperbolic_range_eV": 0.0, "absorption_of_a_small_sphere_in_water_um2_per_um3": {"400 to 700 nm": 16, "700 to 1350 nm": 5.8}, "mean_interband_ε2_from_800_to_2500_nm": 31}, "ground_state": {"method": "r²SCAN", "program": "dft", "energy_above_hull_meV_per_atom": 59, "magnetic_order": "none"}, "notes_on_the_results": {"notes": ["The free electrons' plasma energy is 3.70 eV (5.0 along a, 2.4 along b and 3.3 along c). The plasmon is given for light polarised along a, where the crystal conducts best. With the transitions between bands, the lowest plasmon lies at 13.57 eV, where that polarisation's ε₁ rises through zero and ε₂, with the free electrons' part, is 0.13.", "For light polarised along a, the ε₂ of the transitions between bands is already over 1 at 0.3 eV, the lowest energy that is looked at, so no onset is given. A clear window, in which it stays under 1 just above the plasmon, is looked for only where the plasmon lies under 5 eV.", "At 633 nm, by axis, ε is −6.7 + 17i along a, 0.47 + 19i along b and −0.56 + 19i along c. Depending on the polarisation, it reflects 60% along a, 52% along b and 53% along c, a contrast of 8 points.", "The absorption of a small sphere of it in water has no strong, clear peak between 0.5 and 5 eV, but rises to 70 μm² per μm³ by 5 eV. The sphere's plasmon needs ε₁ near −3.5 and a small ε₂.", "From 0.49 eV to 3.06 eV, ε₁ is negative for one polarisation and positive for another, and that is the widest of several such stretches. But to count as hyperbolic it has to be larger in size than ε₂ in both, and no such range is 0.05 eV wide. Within that stretch it comes nearest at 1.12 eV, where ε is −22 + 20i along a, 9.9 + 25i along b and −3.7 + 27i along c.", "The remaining notes are on the crystal's structure and ground state.", "Another structure of this formula, one from Alexandria in space group Fdd2, lies 14 meV per atom below the crystal."]}, "run_times": {"this_property": ["r²SCAN single point with independent-particle optics (10 atoms, 320 k-points, 160-point k-mesh for the optics, 119 bands, k·p interpolation between the k-points): 99 s on 4 vCPUs (Intel Xeon)."]}}